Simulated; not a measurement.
{"formula": "Hf6MnIn2", "space_group": "P-62m", "property": "magnetic moments under pressure", "method": {"name": "r²SCAN, from cells of slightly less and more volume with the shape and atoms relaxed, at 0 K", "program": "dft", "known_error": "In our tests of r²SCAN on three strongly magnetic metals, the net moment's fall with pressure was within 12% of the measured one in two of them, but three times too small in YFe₂, and in 29 crystals whose d ln m/d ln V was 1 or more, another meta-GGA found no magnetic order in half, and typically differed by a factor of two in the rest."}, "notes": ["The values leave out spin–orbit coupling.", "The remaining notes are on the crystal's structure and ground state.", "r²SCAN can give a metal moments that are too large, or that the real one lacks, and can choose the wrong order."], "structure": {"cell": {"a": 8.083, "c": 3.362}, "sites": [["Hf", "3f", 0.3701, 0, 0], ["Hf", "3g", 0.7474, 0, 0.5], ["Mn", "1a", 0, 0, 0], ["In", "2d", "1/3", "2/3", 0.5]], "relaxed_in": "r²SCAN", "starting_structure": "a calculated one from the Alexandria database"}, "values": {"log_moment_slope_with_log_volume": 3.48, "hydrostatic_bulk_modulus_GPa": 105}, "ground_state": {"method": "r²SCAN", "program": "dft", "energy_above_hull_meV_per_atom": 26, "magnetic_order": "antiferromagnetic"}, "notes_on_the_results": {"notes": ["With 2% less and more volume (steps of 0.02 in ln V), and the shape and atoms relaxed, in the same magnetic order, the pressure changes by +2.17 and −2.02 GPa, which is a bulk modulus of 105 GPa. Each 1% of volume changes a by 0.32% and c by 0.35%.", "The integral of the spin density's size, which is 0.57 μB per atom, changes by −7.36% when squeezed and by +6.56% when stretched, so d ln m/d ln V is 3.48."]}, "run_times": {"this_property": ["r²SCAN relaxation in a fixed cell, 8 runs (18 atoms, 240 k-points, spin-polarised): from 3.3 min (2 steps) to 10 min (4 steps) on 16 vCPUs (Intel Xeon), summing to 48 min."]}}